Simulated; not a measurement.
{"formula": "YbB6", "space_group": "Pm-3m", "property": "relaxed structure and ground state", "method": {"name": "r²SCAN0", "program": "our DFT code", "in_general": "The crystal is relaxed with density functional theory in our DFT code, a plane-wave PAW code, using r²SCAN0, a hybrid of r²SCAN with a quarter of exact exchange, with spin. DFT starts from a learned potential's guess (PET-MAD or PET-OMat) where that lies near the starting structure, and from the starting structure too where the guess goes far. A few collinear magnetic orders are tried wherever a moment survives, and the relaxation keeps the starting symmetry unless such an order lowers it. All this is at 0 K, for perfectly ordered crystals, without zero-point energy, spin–orbit coupling, a Hubbard U or long-range dispersion forces. Here r²SCAN relaxes each crystal first and searches its magnetic orders. r²SCAN0 then relaxes it again on a coarser k-mesh, and its energy is corrected to the usual mesh by the change that r²SCAN shows between the two. In HSE06, where we tested it, that leaves an error of about 2 meV per atom in an insulator, and up to 20 in a metal. Where both functionals give a crystal no moments and a gap of over 0.15 eV, and r²SCAN shows that the coarser mesh displaces its structure, that is corrected in the same way.", "caveats": ["With divalent ytterbium a hybrid's gap can depend on the code. In HSE06, on the same structures of YbS, YbSe and YbTe, VASP's gap was narrower than that of our DFT code by 12 to 17%, which is about 0.1 eV. In those DFT code is probably nearer to HSE06's own result, since its all-electron and PAW gaps differed by 1% in YbSe, though no independent code has confirmed that. YbB₆ went the other way, with a small gap in VASP and none in our DFT code."]}, "notes": ["Yb's 4f electrons are in the valence. Functionals often place such levels poorly, and we haven't tested r²SCAN0 on them."], "values": {"volume_Å3_per_atom": 10.03, "density_g_per_cm3": 5.63, "formation_energy_eV_per_atom": -0.499, "band_gap_eV": 0.52, "least_direct_gap_eV": 0.52, "magnetic_order": "none"}, "structure": {"cell": {"a": 4.125}, "sites": [["Yb", "1a", 0, 0, 0], ["B", "6f", 0.2024, 0.5, 0.5]], "relaxed_in": "r²SCAN0", "starting_structure": "a calculated one from the Materials Project", "before_relaxation": {"space_group": "Pm-3m", "cell": {"a": 4.128}, "sites": [["Yb", "1a", 0, 0, 0], ["B", "6f", 0.2014, 0.5, 0.5]]}}, "notes_on_the_results": {"notes": ["Relaxed YbB₆: space group Pm-3m, 7 atoms in the primitive cell, 10.03 Å³ per atom, 5.63 g/cm³", "Neighbours: Yb has 24 B at 3.03 Å. B has 5 B (1 at 1.67 and 4 at 1.74 Å) and 4 Yb at 3.03 Å.", "Formation energy: −0.499 eV per atom, from fcc Yb (space group Fm-3m) and α-rhombohedral B (space group R-3m).", "Magnetism: no moments.", "r²SCAN had relaxed the crystal to 9.92 Å³ per atom.", "Band gap (r²SCAN0): 0.52 eV, direct, at X. On this structure r²SCAN has no gap."]}, "run_times": {"this_calculation": ["Our DFT code, r²SCAN single point, 7 runs (7 atoms): from 2 s (864 k-points) to 5 s (1,372 k-points) on 4 vCPUs, summing to 23 s.", "Our DFT code, r²SCAN relaxation (7 atoms, 256 k-points, 5 steps): 4 s on 4 vCPUs (AMD EPYC).", "Our DFT code, r²SCAN0 relaxation (7 atoms, 256 k-points, 5 steps): 55 s on 16 vCPUs (AMD EPYC).", "Our DFT code, r²SCAN single point with band energies, 4 runs (7 atoms, 686 k-points): from 2 s (bands at 33 k-points) to 7 s (bands at 348 k-points) on 4 vCPUs (AMD EPYC), summing to 16 s.", "Our DFT code, r²SCAN0 single point (7 atoms, 256 k-points): 11 s on 16 vCPUs (AMD EPYC).", "Our DFT code, r²SCAN0 single point with band energies, 2 runs (7 atoms, 256 k-points): 21 s (bands at 4 k-points) and 1.9 min (bands at 8 k-points) on 16 vCPUs (AMD EPYC).", "Together these used 56 vCPU-minutes."]}}